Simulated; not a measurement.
{"formula": "MnNbMoO6", "space_group": "P4_2nm", "property": "lattice thermal conductivity", "of": {"temperature_K": 300}, "method": {"name": "harmonic phonons by finite displacements in r²SCAN+U", "program": "Our DFT code for the forces and phonopy 4.13 for the interpolation, with our own scripts for the force constants and sums", "known_error": "In our tests of r²SCAN, 11 of 136 crystals with a measured structure had an imaginary mode, and in 7 crystals whose lowest mode was at 20i to 73i cm⁻¹, VASP's lay within 9 cm⁻¹ of it."}, "notes": ["The remaining notes are on the crystal's structure and ground state.", "The gap in r²SCAN+U may be too narrow, but a U on Mo or W can also open a gap in a crystal that is really a metal.", "r²SCAN+U can choose the wrong magnetic order, or give one to a crystal that really has none."], "caution": "Some of these results are doubtful; see the notes after them.", "values": {"conductivity_W_per_m_K": null}, "structure": {"cell": {"a": 4.697, "c": 9.436}, "sites": [["Mn", "2a", 0, 0, 0], ["Nb", "2a", 0, 0, 0.3413], ["Mo", "2a", 0, 0, 0.6666], ["O", "4c", 0.1898, 0.1898, 0.499], ["O", "4c", 0.2081, 0.2081, 0.8225], ["O", "4c", 0.215, 0.215, 0.1787]], "relaxed_in": "r²SCAN+U (U = 1.7 eV on Mn and 2.7 eV on Mo)", "starting_structure": "a calculated one from the Alexandria database"}, "ground_state": {"method": "r²SCAN+U", "program": "our DFT code", "energy_above_hull_meV_per_atom": 52, "magnetic_order": "antiferromagnetic"}, "notes_on_the_results": {"notes": ["No conductivity was calculated, since the Boltzmann equation needs every phonon to be real.", "There are imaginary modes at 1 of the 6 wavevectors that were calculated. The lowest calculated mode is 29i cm⁻¹ at A. It has 57% of its kinetic energy on Nb, 24% on Mo and 16% on Mn, and moves the atoms mostly perpendicular to c. Nb moves furthest. So the crystal would distort at 0 K, unless zero-point motion prevents it. Heat can make such a structure stable, which harmonic phonons can't show."]}, "run_times": {"this_property": ["Our DFT code, r²SCAN+U single point, 74 runs (spin-polarised): from 41 s (36 atoms, 256 k-points) to 11 min (72 atoms, 128 k-points) on 16 vCPUs (AMD EPYC), summing to 5.8 h.", "Our DFT code, PBEsol+U single point, 2 runs (36 atoms, 32 k-points, spin-polarised): 21 to 23 s each on 4 vCPUs (AMD EPYC).", "Our DFT code, PBEsol+U single point (36 atoms, 100 k-points, spin-polarised): 18 s on 16 vCPUs (AMD EPYC).", "Our DFT code, PBEsol+U search for the lowest filling of the orbitals (36 atoms, 9 k-points, spin-polarised, light settings): 86 s on 4 vCPUs (AMD EPYC).", "Our DFT code, PBEsol+U relaxation (36 atoms, 32 k-points, spin-polarised, 8 steps): 23 s on 16 vCPUs (AMD EPYC).", "Our DFT code, PBEsol+U single point with band energies, 3 runs (36 atoms, 100 k-points, spin-polarised): from 30 s (bands at 20 k-points) to 39 s (bands at 41 k-points) on 16 vCPUs (AMD EPYC), summing to 1.7 min.", "Our DFT code, PBEsol+U DFPT permittivity and Born charges with their ground state (36 atoms, 75 k-points, further k-points of its own for the field's response, spin-polarised): 3.1 min on 16 vCPUs (AMD EPYC).", "phonopy, phonon spectrum and thermal properties from given force constants (18 atoms): 3 s on 4 vCPUs (AMD EPYC).", "phonopy, phonon density of states from given force constants (18 atoms): 2 s on 4 vCPUs (AMD EPYC).", "Together these used 95 vCPU-hours."]}}